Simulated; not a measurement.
{"formula": "Ba2B2O5", "space_group": "P2_1/c", "property": "spin–orbit splittings at the band edges", "method": {"name": "r²SCAN with spin–orbit coupling", "program": "dft", "known_error": "In our tests on 11 semiconductors with no atom heavier than tellurium, r²SCAN's split-off energies were typically 5% under the measured ones (in Carrier and Wei, arXiv:cond-mat/0403409), while its gaps are usually too narrow, and its spin splittings have had only one test against measurement (Sakano et al., arXiv:1205.3005)."}, "notes": ["The bands, and so the gap, were made self-consistent with spin–orbit coupling, with no atom moved.", "The crystal has an inversion, which with time reversal keeps every level twofold, so no band's spins are split.", "Coordinates of k are in the reciprocal axes of the conventional cell.", "The remaining notes are on the crystal's structure and ground state.", "The gap in r²SCAN is typically 20 to 30% too narrow, by our tests."], "values": {"r²SCAN_gap_without_the_coupling_eV": 4.62, "r²SCAN_gap_with_the_coupling_eV": 4.62, "valence_top_at": "near k = (0, 0.25, 0)", "conduction_bottom_at": "Γ", "valence_spin_splitting_meV": 0, "valence_spin_splitting_coefficient_α_eV_Å": 0, "conduction_spin_splitting_meV": 0, "conduction_spin_splitting_coefficient_α_eV_Å": 0}, "structure": {"cell": {"a": 8.467, "b": 5.517, "c": 12.229, "beta": 92.04}, "sites": [["Ba", "4e", 0.1164, 0.0337, 0.3661], ["Ba", "4e", 0.3793, 0.5761, 0.1531], ["B", "4e", 0.1604, 0.0334, 0.079], ["B", "4e", 0.3354, 0.5598, 0.4048], ["O", "4e", 0.1056, 0.6103, 0.6598], ["O", "4e", 0.1483, 0.2222, 0.5731], ["O", "4e", 0.2433, 0.6033, 0.4982], ["O", "4e", 0.3555, 0.1615, 0.8603], ["O", "4e", 0.3904, 0.7329, 0.8586]], "relaxed_in": "r²SCAN", "starting_structure": "a calculated one from the Materials Project"}, "ground_state": {"method": "r²SCAN", "program": "dft", "energy_above_hull_meV_per_atom": 4, "magnetic_order": "none"}, "notes_on_the_results": {"notes": ["Without the coupling, neither edge is a threefold level that lies clear of the other bands, so no split-off energy is given."]}, "run_times": {"this_property": ["r²SCAN+SOC single point with band energies (36 atoms, 18 k-points, with a search for the band edges over many further k-points): 41 s on 16 vCPUs (AMD EPYC)."]}}